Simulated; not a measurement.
{"formula": "W7Mo", "space_group": "Im-3m", "property": "vacancy", "of": {"defect": "W vacancy", "site": ["W", "8c", 0.25, 0.25, 0.25], "charge": 0}, "method": {"name": "r²SCAN supercell, relaxed in a fixed cell", "program": "dft", "known_error": "In 25 pure metals the vacancy's energy was 0.3 eV from the measured one on average and up to 1.1 eV off; no alloy or metallic compound was checked, and of magnetic compounds only two oxides, whose O vacancies were 0.3 and 0.9 eV too high."}, "notes": ["It is in a supercell of 64 atoms that repeats every 11.0 Å.", "An element's sites are numbered in the order in which the structure lists them.", "The values leave out spin–orbit coupling."], "caution": "Some of these results are doubtful; see the notes after them.", "structure": {"cell": {"a": 6.336}, "sites": [["W", "6b", 0, 0.5, 0.5], ["W", "8c", 0.25, 0.25, 0.25], ["Mo", "2a", 0, 0, 0]], "relaxed_in": "r²SCAN", "starting_structure": "an ordered model of a disordered alloy, made by putting other elements into a structure from the Materials Project or the Crystallography Open Database and relaxing it with the learned potential PET-OMat"}, "values": {"formation_energy_with_its_atom_put_in_its_element_eV": 3.5, "the_same_with_no_atom_moved_eV": 3.6, "element_as": "bcc W (space group Im-3m)", "change_of_net_moment_muB": 0.0}, "ground_state": {"method": "r²SCAN", "program": "dft", "energy_above_hull_meV_per_atom": 8, "magnetic_order": "none"}, "notes_on_the_results": {"notes": ["Of the sites that DFT relaxed, the cheapest is W2.", "Relaxing moves the nearest atoms: 12 W by 0.03 Å inwards on average; 2 Mo by 0.02 Å inwards on average.", "The final run's finer k-points lowered the vacancy's energy by 0.17 eV, which is included. A learned potential (PET-OMat) gave DFT its first guesses, and found no other low minimum by pushing the atoms around this vacancy. Also relaxed: W1, 0.06 eV higher (its largest move is Mo's 0.03 Å).", "The crystal lies above a mixture that has elemental W, so W's chemical potential in it may be above the element's, which would raise the energy by as much.", "The remaining notes are on the crystal's structure and ground state.", "The crystal lies 8 meV per atom above another structure of this formula, one from Alexandria in space group R-3m."]}, "run_times": {"this_property": ["The learned potential PET-OMat, relaxations of a supercell with a vacancy (63 atoms, 2 defect positions): 39 s on 16 vCPUs (AMD EPYC).", "r²SCAN relaxation in a fixed cell (63 atoms, 3×3×3 k-mesh, 4 steps): 64 s on 4 vCPUs (AMD EPYC 9R45).", "r²SCAN relaxation in a fixed cell (63 atoms, 3×3×3 k-mesh, 4 steps): 35 s on 16 vCPUs (AMD EPYC).", "r²SCAN relaxation in a fixed cell (64 atoms, 3×3×3 k-mesh, 4 steps): 4 s on one H100 GPU.", "r²SCAN single point (63 atoms, 3×3×3 k-mesh, spin-polarised): 5 s on one H100 GPU.", "r²SCAN single point, 5 runs: from 7 s (8 atoms, 6×6×6 k-mesh) to 2.8 min (63 atoms, 3×3×3 k-mesh, spin-polarised) on 4 vCPUs, summing to 6.0 min.", "r²SCAN single point, 4 runs (63 atoms): from 51 s (3×3×3 k-mesh, spin-polarised) to 5.1 min (6×6×6 k-mesh) on 16 vCPUs (AMD EPYC), summing to 8.7 min.", "Together these used 3.1 vCPU-hours and 8 s of an H100.", "Its runs, timed or not, include those on the perfect crystal, but not any shared ones behind its element's energy."]}}